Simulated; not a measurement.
{"subject": "Diffusion of C as an interstitial along the coincidence interface of Pnma NiSi(010) with two sheets of graphene", "series": ["Interstitials diffusing along the coincidence interface of Pnma NiSi(010) with two sheets of graphene, in which the moving element changes", "Diffusion of C as an interstitial along interfaces of NiSi (MnP type), in which the liner or cap changes"], "method": "Plane-wave PAW r²SCAN+rVV10, at a cutoff of 480 eV, with no spin–orbit coupling, zero-point energy, tunnelling or entropy. The periodic cell has 214 sites and one defect, 7.5 Å from its images. Its size is fixed, as are the atoms at its second interface, 15.1 Å away through the NiSi and 6.9 Å on the other side. The sheets were kept from sliding as a whole. The perfect crystal's cell has 96 sites, and meshes that are about as dense. A learned potential proposed the defect's forms and the hops between them, some of several atoms at once, from 4.5 Å into the NiSi, where heights are negative, to 1.0 Å beyond the interface. The guest wasn't tried on the sites of the C or inside that, where it may lie lower. An optimiser of ours then relaxed on r²SCAN+rVV10's forces the forms that might be lowest, and the forms and saddles of the lowest routes, aiming at 0.03 eV/Å, on 3 k-points and with a Gaussian smearing of 0.25 eV. Those runs had no spin. Hops in which atoms pass from site to site in a ring round the cell, or that take an antisite about half its width from the rest of the defect, were left out. Each relaxed hop was traced from end to end, in steps that move no atom by more than about 1 Å, so a short one may have no points but its ends and its top. No frequencies were calculated. Each energy is a single point on 24 k-points, with a search for lower electronic states, extrapolated from a smearing of 0.15 eV. There the program solves a few k-points and interpolates to the rest, and the search's trials take a coarser mesh. The other methods are such single points on r²SCAN+rVV10's deciding structures, on 24 k-points, scaled to their own volume of NiSi: rev-vdW-DF2 (390 eV, lengths × 1.009) and RPBE+D4 (390 eV, lengths × 0.9953). Lengths, charges and moments are r²SCAN+rVV10's. A route is a chain of hops that carries C on without end, at least partly along the named direction, and its migration barrier is its highest point over that defect's lowest form. Each migration barrier counts from the lowest state in its own cell, so where the interface binds the mover it can have a higher one than the crystal and still carry more.", "known_errors": "In random cases without a gap, a second search, twice as hard and on another potential, changed the easiest direction's value by 0.03 eV on average (2% of the mean value), and by over 0.1 eV in 4 of 32, and the other direction's by 0.02 eV on average (1% of the mean value), and by over 0.1 eV in 3 of 32. In tests, mostly of metals' grain boundaries, a new search in a cell of about twice the area changed the easiest direction's value by 0.15 eV on average (8% of the mean value), and by over 0.1 eV in 7 of 12, and the other direction's by 0.13 eV on average (6% of the mean value), and by over 0.1 eV in 3 of 11. One ordered boundary or interface at 0 K isn't a real one, which is more disordered and has many routes.", "lab_check": "This sort missed its lab check, of activation energies along wires' interfaces. Differences between liners or caps were off by 0.39 eV, or 128% of their measured size. Real liners and caps are often amorphous, and ours are crystals.", "clean_interface": {"method": "r²SCAN+rVV10", "surface_cells_of_wire_and_partner": [4, 21], "angle_between_their_shortest_lattice_vectors_deg": 12.6, "wire_strain_percent": 0, "partner_principal_strains_percent": [2.4, 1.0], "wire_thickness_A": 15.1, "partner_thickness_A": 6.9, "wire_atoms_in_a_full_layer": 16, "wire_atoms_added_at_the_interface": 2, "wires_outer_layers": [{"atoms": 18, "spacing_from_the_partners_first_layer_A": 3.51}], "pairs_across_the_interface": {"Ni-C": {"shortest_A": 3.1}, "Si-C": {"shortest_A": 3.19}}, "work_of_separation_J_m2": 0.41, "parted_face": "The faces keep the interface's own arrangement or number of atoms, so they aren't both perfect.", "work_of_adhesion_against_a_perfect_face_J_m2": 0.42, "work_of_parting_one_layer_within_the_wire_J_m2": 3.27, "found_by": "learned potentials' searches over translations and the number of the wire's formula units, with the lowest forms relaxed in r²SCAN+rVV10. The orientation and termination were chosen, and the interface was kept sharp."}, "doubts": ["Some of these results are doubtful; see the notes after them."], "in_the_perfect_crystal": [{"defect": "C as an interstitial", "searched": {"PET-MAD": {"starts": 41, "forms": 6, "paths": 117}, "r²SCAN+rVV10": {"forms": 4, "paths": 6, "further_tops_looked_at": 24}}, "forms": [{"form": "A", "C": {"neighbours_A": {"Si": [1.81, 1.89, 2.28], "Ni": [1.9, 1.93, 1.99]}, "next_atom_beyond_those_A": 2.83, "Voronoi_volume_A3": 8.2, "Bader_charge_e": -2.11}, "over_the_lowest_form_eV": {"r²SCAN+rVV10": 0.0}}, {"form": "B", "C": {"neighbours_A": {"Si": [1.91, 1.91, 2.11, 2.16], "Ni": [2.02, 2.05]}, "next_atom_beyond_those_A": 3.15, "Voronoi_volume_A3": 9.1, "Bader_charge_e": -2.27}, "atoms_between_sites": ["C", "Ni"], "host_atoms_well_off_their_sites": 1, "over_the_lowest_form_eV": {"r²SCAN+rVV10": 0.16}}, {"form": "C", "C": {"neighbours_A": {"Si": [1.79, 1.93], "Ni": [2.01, 2.03, 2.22, 2.26]}, "next_atom_beyond_those_A": 2.62, "Voronoi_volume_A3": 8.9, "Bader_charge_e": -1.89}, "atoms_between_sites": ["C", "Si"], "host_atoms_well_off_their_sites": 1, "over_the_lowest_form_eV": {"r²SCAN+rVV10": 0.91}}], "main_hops": [{"hop": 1, "between_forms": ["B", "C"], "atoms_that_move_A": [["C", 1.85], ["Ni", 1.23], ["Si", 1.04]], "C_at_the_top": {"neighbours_A": {"Si": [1.79, 1.89], "Ni": [1.86, 1.96]}, "next_atom_beyond_those_A": 2.55, "Voronoi_volume_A3": 9.1, "Bader_charge_e": -1.85}, "top_over_its_two_ends_eV": {"r²SCAN+rVV10": [0.79, 0.03]}, "top_over_the_lowest_form_eV": {"r²SCAN+rVV10": 0.94}}, {"hop": 2, "between_forms": ["B", "C"], "atoms_that_move_A": [["C", 2.1], ["Ni", 1.3], ["Si", 1.04]], "C_at_the_top": {"neighbours_A": {"Ni": [1.81, 1.89], "Si": [1.83, 1.88, 2.22, 2.37]}, "next_atom_beyond_those_A": 2.95, "Voronoi_volume_A3": 8.4, "Bader_charge_e": -2.12}, "top_over_its_two_ends_eV": {"r²SCAN+rVV10": [0.87, 0.11]}, "top_over_the_lowest_form_eV": {"r²SCAN+rVV10": 1.02}}], "lowest_route_in_any_direction": {"hops_in_a_repeat": 4, "repeat_A": 5.1, "highest_hop": 2, "migration_barrier_eV": {"r²SCAN+rVV10": 1.02, "rev-vdW-DF2": 0.9, "RPBE+D4": 1.02}}}], "at_the_interface": [{"defect": "C as an interstitial", "searched": {"PET-MAD": {"starts": 224, "forms": 151, "paths": 766}, "r²SCAN+rVV10": {"forms": 31, "paths": 19, "further_tops_looked_at": 77}}, "forms": [{"form": "A", "C": {"height_A": -1.27, "neighbours_A": {"Si": [1.82, 1.88], "Ni": [1.95, 1.98, 2.21]}, "next_atom_beyond_those_A": 3.08, "Voronoi_volume_A3": 11.2, "Bader_charge_e": -2.0}, "over_the_lowest_form_eV": {"r²SCAN+rVV10": 0.0}}, {"form": "B", "C": {"height_A": -1.31, "neighbours_A": {"Si": [1.8, 1.82], "Ni": [1.94, 2.18]}, "next_atom_beyond_those_A": 3.0, "Voronoi_volume_A3": 13.3, "Bader_charge_e": -2.03}, "over_the_lowest_form_eV": {"r²SCAN+rVV10": 0.02}}, {"form": "C", "C": {"height_A": -1.33, "neighbours_A": {"Si": [1.81, 1.82], "Ni": [1.93, 2.14]}, "next_atom_beyond_those_A": 3.05, "Voronoi_volume_A3": 13.4, "Bader_charge_e": -2.03}, "over_the_lowest_form_eV": {"r²SCAN+rVV10": 0.02}}, {"form": "D", "C": {"height_A": -1.39, "neighbours_A": {"Si": [1.83, 1.83], "Ni": [1.92, 2.11]}, "next_atom_beyond_those_A": 2.9, "Voronoi_volume_A3": 12.9, "Bader_charge_e": -1.98}, "atoms_between_sites": ["C", "Ni"], "host_atoms_well_off_their_sites": 1, "over_the_lowest_form_eV": {"r²SCAN+rVV10": 0.66}}, {"form": "E", "C": {"height_A": -1.32, "neighbours_A": {"Si": [1.84, 1.9], "Ni": [1.95, 1.99, 2.21]}, "next_atom_beyond_those_A": 2.87, "Voronoi_volume_A3": 11.0, "Bader_charge_e": -1.9}, "atoms_between_sites": ["C", "Ni", "Si"], "host_atoms_well_off_their_sites": 2, "over_the_lowest_form_eV": {"r²SCAN+rVV10": 1.07}}, {"form": "F", "C": {"height_A": -1.76, "neighbours_A": {"Si": [1.86, 1.93, 1.97], "Ni": [1.99, 2.1]}, "next_atom_beyond_those_A": 3.08, "Voronoi_volume_A3": 11.1, "Bader_charge_e": -2.24}, "atoms_between_sites": ["C", "Ni", "Ni"], "host_atoms_well_off_their_sites": 2, "over_the_lowest_form_eV": {"r²SCAN+rVV10": 1.35}}, {"form": "G", "C": {"height_A": -1.77, "neighbours_A": {"Ni": [1.91, 1.94, 1.95], "Si": [1.93, 2.0, 2.3]}, "next_atom_beyond_those_A": 3.18, "Voronoi_volume_A3": 9.9, "Bader_charge_e": -1.81}, "atoms_between_sites": ["C", "Ni"], "host_atoms_well_off_their_sites": 1, "over_the_lowest_form_eV": {"r²SCAN+rVV10": 1.48}}, {"form": "H", "C": {"height_A": -1.36, "neighbours_A": {"Ni": [1.87, 1.93], "Si": [1.92, 1.93, 2.17]}, "next_atom_beyond_those_A": 3.02, "Voronoi_volume_A3": 11.0, "Bader_charge_e": -1.96}, "atoms_between_sites": ["C", "Si"], "over_the_lowest_form_eV": {"r²SCAN+rVV10": 1.67}}, {"form": "I", "C": {"height_A": -1.35, "neighbours_A": {"Ni": [1.87, 1.99, 2.07], "Si": [1.92, 2.13]}, "next_atom_beyond_those_A": 2.94, "Voronoi_volume_A3": 11.0, "Bader_charge_e": -1.5}, "atoms_between_sites": ["C", "Ni", "Si"], "host_atoms_well_off_their_sites": 2, "over_the_lowest_form_eV": {"r²SCAN+rVV10": 1.85}}], "main_hops": [{"hop": 1, "between_forms": ["H", "F"], "atoms_that_move_A": [["Ni", 1.65], ["Ni", 1.34], ["C", 1.12]], "C_at_the_top": {"height_A": -1.72, "neighbours_A": {"Si": [1.84, 1.88], "Ni": [1.86, 1.94]}, "next_atom_beyond_those_A": 2.91, "Voronoi_volume_A3": 11.6, "Bader_charge_e": -1.93}, "top_over_its_two_ends_eV": {"r²SCAN+rVV10": [0.24, 0.56]}, "top_over_the_lowest_form_eV": {"r²SCAN+rVV10": 1.9}}, {"hop": 2, "between_forms": ["I", "G"], "atoms_that_move_A": [["Ni", 1.43], ["Si", 1.26], ["C", 1.22], ["Ni", 0.97]], "C_at_the_top": {"height_A": -1.63, "neighbours_A": {"Ni": [1.86, 1.9, 2.01], "Si": [1.92, 1.94]}, "next_atom_beyond_those_A": 3.1, "Voronoi_volume_A3": 9.8, "Bader_charge_e": -1.74}, "top_over_its_two_ends_eV": {"r²SCAN+rVV10": [0.07, 0.44]}, "top_over_the_lowest_form_eV": {"r²SCAN+rVV10": 1.92}}, {"hop": 3, "between_forms": ["H", "E"], "atoms_that_move_A": [["C", 1.47], ["Si", 1.0], ["Ni", 0.97], ["Si", 0.89]], "C_at_the_top": {"height_A": -1.67, "neighbours_A": {"Si": [1.88, 1.9, 2.11], "Ni": [1.92, 2.31, 2.4]}, "next_atom_beyond_those_A": 2.8, "Voronoi_volume_A3": 10.9, "Bader_charge_e": -1.96}, "top_over_its_two_ends_eV": {"r²SCAN+rVV10": [0.28, 0.87]}, "top_over_the_lowest_form_eV": {"r²SCAN+rVV10": 1.94}}, {"hop": 4, "between_forms": ["I", "D"], "atoms_that_move_A": [["C", 2.18]], "C_at_the_top": {"height_A": -1.53, "neighbours_A": {"Si": [1.87, 2.15, 2.3], "Ni": [1.97, 2.17, 2.3, 2.49]}, "next_atom_beyond_those_A": 2.86, "Voronoi_volume_A3": 11.4, "Bader_charge_e": -1.54}, "top_over_its_two_ends_eV": {"r²SCAN+rVV10": [0.11, 1.3]}, "top_over_the_lowest_form_eV": {"r²SCAN+rVV10": 1.96}}], "lowest_route_along_[100]": {"hops_in_a_repeat": 12, "repeat_A": {"[100]": 5.1, "[00-1]": 5.56}, "highest_hop": 4, "migration_barrier_eV": {"r²SCAN+rVV10": 1.96, "rev-vdW-DF2": 1.8, "RPBE+D4": 1.84}}, "lowest_route_along_[00-1]": {"hops_in_a_repeat": 12, "repeat_A": {"[100]": 5.1, "[00-1]": 5.56}, "highest_hop": 4, "migration_barrier_eV": {"r²SCAN+rVV10": 1.96, "rev-vdW-DF2": 1.8, "RPBE+D4": 1.84}}}], "result": {"in the perfect crystal": {"migration_barrier_eV": {"r²SCAN+rVV10": 1.02, "rev-vdW-DF2": 0.9, "RPBE+D4": 1.02}}, "along [100]": {"migration_barrier_eV": {"r²SCAN+rVV10": 1.96, "rev-vdW-DF2": 1.8, "RPBE+D4": 1.84}}, "along [00-1]": {"migration_barrier_eV": {"r²SCAN+rVV10": 1.96, "rev-vdW-DF2": 1.8, "RPBE+D4": 1.84}}, "segregation_energy_eV_negative_if_bound": {"r²SCAN+rVV10": -2.58, "rev-vdW-DF2": -2.31, "RPBE+D4": -2.62}, "easiest_top_over_the_lowest_state_in_the_perfect_crystal_eV": {"r²SCAN+rVV10": -0.62, "rev-vdW-DF2": -0.51, "RPBE+D4": -0.78}, "easiest_direction_less_the_perfect_crystal_eV": {"r²SCAN+rVV10": 0.94, "rev-vdW-DF2": 0.9, "RPBE+D4": 0.82}, "agreement": "The methods agree on the sign. In r²SCAN+rVV10, rev-vdW-DF2 and RPBE+D4 the migration barrier is higher along the interface. They span 0.12 eV, or 13% of the largest.", "with_the_segregation_energy_counted": {"about": "That difference plus the segregation energy is the change in the activation energy of the flux that this defect carries, while it's dilute and in equilibrium with the perfect crystal. A strongly bound one soon fills its sites, and then gains less. Another defect may carry more.", "easiest_direction_less_the_perfect_crystal_eV": {"r²SCAN+rVV10": -1.64, "rev-vdW-DF2": -1.41, "RPBE+D4": -1.8}, "agreement": "The methods agree on the sign. In r²SCAN+rVV10, rev-vdW-DF2 and RPBE+D4 that flux has a lower activation energy along the interface. They span 0.39 eV, or 22% of the largest."}, "log10_rates": {"about": "The common logarithm of (kT/h) exp(−E/kT), per second, with that migration barrier as E. The prefactor is assumed, and entropies and correlation are left out, so it may be off by a few powers of ten. It's for a defect that is already there.", "at_100_C": {"easiest direction": {"r²SCAN+rVV10": -13.6, "rev-vdW-DF2": -11.4, "RPBE+D4": -12.0, "spread": 2.2}, "perfect crystal": {"r²SCAN+rVV10": -0.9, "rev-vdW-DF2": 0.7, "RPBE+D4": -0.9, "spread": 1.6}}, "at_400_C": {"easiest direction": {"r²SCAN+rVV10": -1.5, "rev-vdW-DF2": -0.3, "RPBE+D4": -0.6, "spread": 1.2}, "perfect crystal": {"r²SCAN+rVV10": 5.5, "rev-vdW-DF2": 6.4, "RPBE+D4": 5.5, "spread": 0.9}}}}, "structures": {"of": "C as an interstitial, at the interface, relaxed in r²SCAN+rVV10", "cell_A": [[5.0979, 5.5565, 0.0], [-10.1958, 11.1131, 0.0], [0.3987, -1.5391, 21.9629]], "interface_at_z_A": 10.98, "symbols": "Ni Ni Si Si Ni Ni Si Si Ni Ni Si Si Ni Ni Si Si C C C C C C C C C C C C C C C C C C C C C C C C C C C C C C C C C C C C C C C C C C Ni Ni Si Si Ni Ni Si Si Ni Ni Si Si Ni Ni Si Si Ni Ni Si Si Ni Ni Si Si Ni Ni Si Si Ni Ni Si Si Ni Ni Si Si Ni Ni Si Si Ni Ni Si Si Ni Ni Si Si Ni Ni Si Si Ni Ni Si Si Ni Ni Si Si Ni Ni Si Si Ni Ni Si Si Ni Ni Si Si Ni Ni Si Si Ni Ni Si Si Ni Ni Si Si Ni Ni Si Si Ni Ni Si Si Ni Ni Si Si Ni Ni Si Si Ni Ni Si Si Ni Ni Si Si Ni Ni Si Si C C C C C C C C C C C C C C C C C C C C C C C C C C C C C C C C C C C C C C C C C C Ni Si C", "lowest_form_A": [[0.62, 7.2, 19.62], [3.17, 6.53, 19.61], [-0.2, 5.09, 19.54], [2.36, 3.11, 19.54], [-4.48, 7.21, 19.62], [-1.93, 6.53, 19.61], [-5.3, 5.1, 19.55], [-2.74, 3.09, 19.54], [-4.48, 12.77, 19.61], [-1.94, 12.1, 19.61], [-5.31, 10.66, 19.54], [-2.75, 8.65, 19.55], [0.63, 1.66, 19.6], [-7.03, 12.1, 19.61], [-0.19, -0.46, 19.53], [-7.85, 8.66, 19.53], [-3.02, 2.6, 16.07], [1.75, 6.74, 16.07], [2.8, 5.77, 16.07], [2.48, 4.36, 16.07], [3.53, 3.39, 16.07], [-6.99, 13.09, 16.07], [-1.08, 11.06, 16.11], [-1.4, 9.65, 16.11], [-0.35, 8.68, 16.1], [-0.68, 7.27, 16.09], [0.38, 6.3, 16.08], [0.05, 4.89, 16.07], [1.11, 3.92, 16.07], [0.78, 2.51, 16.07], [1.83, 1.54, 16.07], [-8.69, 11.24, 16.07], [-4.24, 13.97, 16.08], [-4.56, 12.56, 16.1], [-3.51, 11.59, 16.11], [-3.83, 10.18, 16.11], [-2.78, 9.21, 16.11], [-3.1, 7.8, 16.1], [-2.05, 6.83, 16.1], [-2.38, 5.42, 16.09], [-1.32, 4.45, 16.08], [-1.65, 3.04, 16.07], [-0.59, 2.06, 16.07], [-0.92, 0.66, 16.06], [0.14, -0.32, 16.07], [-5.29, 14.94, 16.07], [-5.94, 12.12, 16.08], [-6.26, 10.71, 16.09], [-5.21, 9.74, 16.11], [-5.53, 8.33, 16.11], [-4.48, 7.36, 16.11], [-4.8, 5.95, 16.1], [-3.75, 4.98, 16.09], [1.02, 9.12, 16.08], [-7.63, 10.27, 16.08], [-7.96, 8.86, 16.09], [-6.9, 7.89, 16.1], [-2.13, 12.03, 16.11], [-1.82, 4.42, 21.16], [0.73, 3.76, 21.16], [-0.94, 7.8, 21.14], [1.62, 5.94, 21.15], [-1.83, 9.98, 21.16], [-4.37, 3.76, 21.15], [-6.05, 7.8, 21.15], [-3.49, 5.94, 21.14], [-6.93, 9.99, 21.16], [-4.38, 9.33, 21.15], [-6.03, 13.36, 21.15], [-3.49, 11.51, 21.14], [3.28, 4.43, 21.16], [-9.47, 9.33, 21.15], [-0.93, 2.23, 21.15], [1.61, 0.4, 21.15], [0.25, 8.75, 0.87], [-2.3, 2.51, 0.88], [-0.62, 6.56, 0.85], [1.93, 4.72, 0.85], [-4.86, 8.76, 0.87], [-2.31, 8.06, 0.86], [-5.73, 6.56, 0.83], [-3.17, 4.69, 0.84], [-4.86, 14.32, 0.87], [-7.41, 8.07, 0.88], [-5.73, 12.13, 0.84], [-3.18, 10.26, 0.84], [0.25, 3.2, 0.88], [-7.4, 13.64, 0.88], [-0.62, 1.01, 0.85], [-8.28, 10.27, 0.85], [-2.22, 5.97, 2.5], [0.34, 5.29, 2.53], [-1.37, 9.35, 2.5], [1.2, 7.47, 2.52], [-2.24, 11.53, 2.51], [-4.78, 5.29, 2.5], [-6.47, 9.36, 2.52], [-3.92, 7.46, 2.5], [-7.32, 11.54, 2.52], [-4.78, 10.86, 2.51], [-6.44, 14.91, 2.52], [-3.92, 13.05, 2.52], [2.89, 5.98, 2.54], [-9.86, 10.86, 2.54], [-1.34, 3.78, 2.53], [1.19, 1.93, 2.54], [0.23, 8.75, 4.15], [-2.3, 2.51, 4.18], [-0.64, 6.57, 4.16], [1.95, 4.7, 4.2], [-4.87, 8.75, 4.15], [-2.33, 8.06, 4.14], [-5.74, 6.56, 4.15], [-3.18, 4.69, 4.16], [-4.86, 14.32, 4.19], [-7.42, 8.09, 4.16], [-5.72, 12.13, 4.19], [-3.2, 10.25, 4.15], [0.25, 3.19, 4.2], [-7.4, 13.64, 4.17], [-0.61, 1.0, 4.22], [-8.28, 10.29, 4.21], [-2.25, 5.97, 5.8], [0.32, 5.29, 5.79], [-1.38, 9.32, 5.8], [1.2, 7.5, 5.83], [-2.26, 11.53, 5.76], [-4.78, 5.27, 5.79], [-6.44, 9.38, 5.81], [-3.94, 7.47, 5.83], [-7.3, 11.56, 5.86], [-4.77, 10.87, 5.86], [3.79, 3.76, 5.9], [-3.93, 13.08, 5.9], [2.87, 5.99, 5.87], [-9.87, 10.87, 5.91], [-1.4, 3.8, 5.86], [1.22, 1.95, 5.88], [0.22, 8.77, 7.43], [-2.37, 2.61, 7.57], [-0.62, 6.57, 7.43], [1.9, 4.69, 7.49], [-4.86, 8.7, 7.56], [-2.35, 8.03, 7.44], [-5.86, 6.49, 7.39], [-3.22, 4.8, 7.58], [-4.83, 14.3, 7.64], [-7.4, 8.14, 7.38], [-5.69, 12.1, 7.58], [-3.13, 10.19, 7.43], [0.2, 3.22, 7.49], [2.8, 2.54, 7.51], [-0.67, 1.09, 7.51], [-8.26, 10.28, 7.57], [-2.1, 6.14, 9.11], [0.35, 5.31, 9.0], [-2.15, 10.81, 9.61], [1.07, 7.45, 9.18], [-6.23, 7.35, 9.48], [-5.02, 5.22, 9.0], [-6.41, 9.56, 9.15], [-3.97, 7.27, 9.14], [-7.35, 11.57, 9.13], [-4.47, 10.84, 9.09], [3.61, 3.96, 9.26], [-3.41, 12.98, 9.31], [2.83, 6.03, 8.99], [0.3, -0.16, 9.04], [-1.39, 3.93, 9.16], [1.02, 2.0, 9.28], [2.1, 8.06, 12.72], [0.72, 7.62, 12.74], [2.83, 5.68, 12.71], [1.45, 5.24, 12.72], [3.55, 3.3, 12.74], [2.18, 2.86, 12.74], [-1.06, 10.97, 12.79], [-2.43, 10.53, 12.79], [-0.33, 8.59, 12.76], [-1.7, 8.15, 12.77], [0.4, 6.21, 12.73], [-0.98, 5.77, 12.74], [1.13, 3.83, 12.73], [-0.25, 3.39, 12.72], [1.86, 1.45, 12.74], [0.48, 1.01, 12.72], [-4.21, 13.88, 12.75], [-5.59, 13.44, 12.74], [-3.48, 11.5, 12.79], [-4.86, 11.06, 12.77], [-2.76, 9.12, 12.79], [-4.13, 8.68, 12.78], [-2.03, 6.74, 12.76], [-3.4, 6.3, 12.76], [-1.3, 4.36, 12.73], [-2.68, 3.92, 12.73], [-0.57, 1.98, 12.71], [-1.95, 1.54, 12.71], [0.16, -0.4, 12.72], [3.88, 4.71, 12.72], [-5.91, 12.03, 12.75], [-7.29, 11.59, 12.75], [-5.18, 9.65, 12.77], [-6.56, 9.21, 12.77], [-4.46, 7.27, 12.78], [-5.83, 6.83, 12.78], [-3.73, 4.89, 12.75], [-0.0, 10.0, 12.77], [-7.61, 10.18, 12.75], [-8.99, 9.74, 12.74], [-6.88, 7.8, 12.78], [-3.16, 12.91, 12.78], [-5.54, 13.08, 9.71], [-1.11, 8.54, 9.39], [2.75, 2.35, 9.71]], "top_of_the_easiest_route_A": [[0.62, 7.2, 19.62], [3.17, 6.53, 19.61], [-0.2, 5.09, 19.54], [2.36, 3.11, 19.54], [-4.48, 7.21, 19.62], [-1.93, 6.53, 19.61], [-5.3, 5.1, 19.55], [-2.74, 3.09, 19.54], [-4.48, 12.77, 19.61], [-1.94, 12.1, 19.61], [-5.31, 10.66, 19.54], [-2.75, 8.65, 19.55], [0.63, 1.66, 19.6], [-7.03, 12.1, 19.61], [-0.19, -0.46, 19.53], [-7.85, 8.66, 19.53], [-3.02, 2.6, 16.07], [1.75, 6.74, 16.07], [2.8, 5.77, 16.07], [2.48, 4.36, 16.07], [3.53, 3.39, 16.07], [-6.99, 13.09, 16.07], [-1.08, 11.06, 16.11], [-1.4, 9.65, 16.11], [-0.35, 8.68, 16.1], [-0.68, 7.27, 16.09], [0.38, 6.3, 16.08], [0.05, 4.89, 16.07], [1.11, 3.92, 16.07], [0.78, 2.51, 16.07], [1.83, 1.54, 16.07], [-8.69, 11.24, 16.07], [-4.24, 13.97, 16.08], [-4.56, 12.56, 16.1], [-3.51, 11.59, 16.11], [-3.83, 10.18, 16.11], [-2.78, 9.21, 16.11], [-3.1, 7.8, 16.1], [-2.05, 6.83, 16.1], [-2.38, 5.42, 16.09], [-1.32, 4.45, 16.08], [-1.65, 3.04, 16.07], [-0.59, 2.06, 16.07], [-0.92, 0.66, 16.06], [0.14, -0.32, 16.07], [-5.29, 14.94, 16.07], [-5.94, 12.12, 16.08], [-6.26, 10.71, 16.09], [-5.21, 9.74, 16.11], [-5.53, 8.33, 16.11], [-4.48, 7.36, 16.11], [-4.8, 5.95, 16.1], [-3.75, 4.98, 16.09], [1.02, 9.12, 16.08], [-7.63, 10.27, 16.08], [-7.96, 8.86, 16.09], [-6.9, 7.89, 16.1], [-2.13, 12.03, 16.11], [-1.82, 4.42, 21.16], [0.73, 3.76, 21.16], [-0.94, 7.8, 21.15], [1.62, 5.94, 21.15], [-1.83, 9.98, 21.15], [-4.37, 3.76, 21.16], [-6.04, 7.8, 21.15], [-3.49, 5.94, 21.15], [-6.93, 9.99, 21.16], [-4.38, 9.33, 21.16], [-6.04, 13.36, 21.15], [-3.49, 11.52, 21.15], [3.28, 4.43, 21.16], [-9.47, 9.34, 21.16], [-0.93, 2.23, 21.15], [1.61, 0.41, 21.16], [0.25, 8.75, 0.88], [-2.3, 2.51, 0.88], [-0.62, 6.56, 0.85], [1.93, 4.72, 0.86], [-4.86, 8.76, 0.87], [-2.31, 8.07, 0.87], [-5.73, 6.57, 0.84], [-3.17, 4.7, 0.85], [-4.86, 14.33, 0.87], [-7.41, 8.08, 0.88], [-5.73, 12.14, 0.84], [-3.18, 10.26, 0.84], [0.25, 3.21, 0.9], [-7.41, 13.64, 0.89], [-0.62, 1.02, 0.86], [-8.28, 10.28, 0.86], [-2.22, 5.97, 2.52], [0.33, 5.3, 2.54], [-1.36, 9.35, 2.51], [1.2, 7.48, 2.53], [-2.24, 11.54, 2.51], [-4.78, 5.29, 2.51], [-6.47, 9.37, 2.52], [-3.92, 7.47, 2.5], [-7.32, 11.56, 2.54], [-4.78, 10.87, 2.51], [-6.45, 14.92, 2.54], [-3.92, 13.05, 2.52], [2.89, 5.99, 2.54], [-9.86, 10.88, 2.54], [-1.35, 3.79, 2.54], [1.2, 1.95, 2.56], [0.23, 8.75, 4.17], [-2.3, 2.52, 4.2], [-0.64, 6.57, 4.19], [1.94, 4.75, 4.23], [-4.88, 8.75, 4.16], [-2.33, 8.06, 4.14], [-5.75, 6.56, 4.16], [-3.18, 4.7, 4.18], [-4.85, 14.35, 4.18], [-7.42, 8.1, 4.16], [-5.72, 12.16, 4.19], [-3.2, 10.25, 4.15], [0.25, 3.22, 4.21], [-7.4, 13.67, 4.24], [-0.61, 1.02, 4.23], [-8.28, 10.3, 4.22], [-2.26, 5.97, 5.83], [0.33, 5.31, 5.85], [-1.39, 9.31, 5.81], [1.2, 7.52, 5.87], [-2.27, 11.53, 5.77], [-4.81, 5.27, 5.81], [-6.46, 9.38, 5.83], [-3.96, 7.45, 5.82], [-7.31, 11.58, 5.87], [-4.78, 10.88, 5.84], [3.81, 3.84, 5.88], [-3.91, 13.11, 5.88], [2.89, 6.02, 5.92], [-9.84, 10.91, 5.94], [-1.38, 3.8, 5.9], [1.18, 1.98, 5.9], [0.2, 8.79, 7.46], [-2.35, 2.64, 7.61], [-0.64, 6.59, 7.47], [1.93, 4.72, 7.58], [-4.9, 8.66, 7.52], [-2.39, 8.03, 7.44], [-5.9, 6.5, 7.43], [-3.28, 4.85, 7.63], [-4.84, 14.33, 7.66], [-7.44, 8.16, 7.46], [-5.64, 12.18, 7.49], [-3.16, 10.16, 7.39], [0.24, 3.26, 7.57], [2.81, 2.57, 7.43], [-0.64, 1.14, 7.6], [-8.22, 10.32, 7.6], [-2.16, 6.22, 9.15], [0.35, 5.36, 9.06], [-2.3, 10.7, 9.65], [1.08, 7.49, 9.21], [-6.44, 7.26, 9.59], [-5.14, 5.19, 9.05], [-6.41, 9.46, 9.22], [-4.13, 7.26, 9.18], [-7.09, 11.64, 9.09], [-4.56, 10.76, 8.98], [3.78, 4.01, 9.18], [-3.62, 12.86, 9.29], [2.86, 6.08, 9.07], [0.44, -0.09, 9.06], [-1.42, 4.03, 9.14], [1.32, 2.02, 9.24], [2.1, 8.06, 12.69], [0.72, 7.62, 12.72], [2.83, 5.68, 12.64], [1.45, 5.24, 12.65], [3.56, 3.3, 12.61], [2.17, 2.85, 12.59], [-1.06, 10.97, 12.79], [-2.43, 10.53, 12.79], [-0.33, 8.59, 12.75], [-1.7, 8.15, 12.77], [0.4, 6.21, 12.69], [-0.98, 5.77, 12.71], [1.12, 3.84, 12.63], [-0.25, 3.39, 12.66], [1.85, 1.43, 12.67], [0.48, 1.0, 12.66], [-4.21, 13.88, 12.72], [-5.58, 13.43, 12.7], [-3.48, 11.5, 12.79], [-4.86, 11.05, 12.77], [-2.76, 9.12, 12.79], [-4.13, 8.67, 12.78], [-2.03, 6.74, 12.75], [-3.4, 6.29, 12.76], [-1.3, 4.36, 12.69], [-2.68, 3.92, 12.71], [-0.57, 1.98, 12.65], [-1.95, 1.54, 12.66], [0.16, -0.41, 12.66], [3.88, 4.72, 12.65], [-5.91, 12.02, 12.74], [-7.29, 11.58, 12.71], [-5.18, 9.64, 12.77], [-6.56, 9.2, 12.76], [-4.46, 7.26, 12.78], [-5.83, 6.82, 12.78], [-3.73, 4.88, 12.74], [-0.0, 10.0, 12.76], [-7.61, 10.17, 12.72], [-8.99, 9.73, 12.69], [-6.88, 7.79, 12.77], [-3.16, 12.91, 12.77], [-6.98, 13.55, 10.62], [-1.15, 8.49, 9.41], [-5.47, 13.04, 9.45]]}, "notes_on_the_results": {"doubts": ["For C as an interstitial, at the interface: in this narrow cell it can travel through its periodic image, by a closed row of displaced atoms or by leaving a part of itself behind, which is no lone defect's route. Such forms, and the hops whose proposed paths do so, were set aside. ", "For C as an interstitial, at the interface: its route along [100] passes a form with an atom on another element's site, and such routes weren't sought systematically.", "For C as an interstitial, at the interface: its route along [00-1] passes a form with an atom on another element's site, and such routes weren't sought systematically.", "For C as an interstitial, at the interface: in RPBE+D4, the program warns that its dispersion energy at its highest point along [100] may not compare with other structures'.", "For C as an interstitial, at the interface: in RPBE+D4, the program warns that its dispersion energy at its highest point along [00-1] may not compare with other structures'."]}, "run_times": ["r²SCAN+rVV10 stresses of the perfect crystal, for its lattice, in the DFT code (8 atoms): 113 s on 16 vCPUs (AMD EPYC).", "search for forms and paths on the learned potential PET-MAD, 2 runs (215 atoms): 3,948 to 12,172 s each on 16 vCPUs (AMD EPYC, Intel Xeon).", "r²SCAN+rVV10 relaxations of forms, paths and saddles in the DFT code, 29 runs (215 atoms): 12 to 373 s each on one H100.", "force constants on the learned potential PET-MAD, from which DFT's optimiser starts, 18 runs (215 atoms): 61 to 685 s each on 8 vCPUs (AMD EPYC, Intel Xeon).", "search for forms and paths on the learned potential PET-MAD, 28 runs (97 to 215 atoms): 2 to 3,306 s each on 8 vCPUs (AMD EPYC, Intel Xeon).", "r²SCAN+rVV10 single point, with a search for lower electronic states, in the DFT code, 14 runs (214 to 215 atoms): 41 to 64 s each on one H100.", "rev-vdW-DF2 stresses of the perfect crystal, for its lattice, in the DFT code (8 atoms): 86 s on 16 vCPUs (AMD EPYC).", "rev-vdW-DF2 single point, with a search for lower electronic states, in the DFT code, 4 runs (215 atoms): 23 to 28 s each on one H100.", "RPBE+D4 stresses of the perfect crystal, for its lattice, in the DFT code (8 atoms): 76 s on 16 vCPUs (AMD EPYC).", "RPBE+D4 single point, with a search for lower electronic states, in the DFT code, 4 runs (215 atoms): 21 to 29 s each on one H100.", "rev-vdW-DF2 single point, with a search for lower electronic states, in the DFT code (214 atoms): 29 s on one H200.", "RPBE+D4 single point, with a search for lower electronic states, in the DFT code (214 atoms): 21 s on one H200.", "r²SCAN+rVV10 relaxations of forms, paths and saddles in the DFT code, 16 runs (97 atoms): 136 to 1,289 s each on 8 vCPUs (AMD EPYC, AMD EPYC 9755).", "r²SCAN+rVV10 single point, with a search for lower electronic states, in the DFT code, 6 runs (96 to 97 atoms): 505 to 956 s each on 8 vCPUs (AMD EPYC, AMD EPYC 9755, Intel Xeon).", "rev-vdW-DF2 single point, with a search for lower electronic states, in the DFT code, 3 runs (96 to 97 atoms): 253 to 356 s each on 8 vCPUs (AMD EPYC, AMD EPYC 9755).", "RPBE+D4 single point, with a search for lower electronic states, in the DFT code, 3 runs (96 to 97 atoms): 242 to 365 s each on 8 vCPUs (AMD EPYC, AMD EPYC 9755)."]}